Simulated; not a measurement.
{"formula": "Ba3ZrS5", "space_group": "I4/mcm", "property": "electronic permittivity and Born charges", "method": {"name": "HSE06 perturbation theory, with the ions held, on the structure from r²SCAN+rVV10", "program": "dft", "known_error": "In our tests of HSE06 on 19 crystals without moments, the electronic permittivity was typically 2% from the measured one, and at worst 35% too low."}, "notes": ["The indices and the reflectance, at normal incidence, hold well below the gap and above the vibrations, and the polarisability is by Clausius and Mossotti's relation. A single permittivity is a mean over directions, and the single index and the reflectance follow from the mean electronic permittivity. The principal indices are listed lowest first, and the birefringence is their spread.", "Tensors have x along a and y in the plane of a and b, and a Born tensor is that of the atom at its site's listed position, with a row for each direction of the field. An element's sites are numbered in the structure's order.", "The remaining notes are on the crystal's structure and ground state.", "The gap in r²SCAN+rVV10 is typically 20 to 30% too narrow, by our tests."], "caution": "Some of these results are doubtful; see the notes after them.", "structure": {"cell": {"a": 8.423, "c": 14.475}, "sites": [["Ba", "4a", 0, 0, 0.25], ["Ba", "8h", 0.1601, 0.6601, 0], ["Zr", "4b", 0, 0.5, 0.25], ["S", "4c", 0, 0, 0], ["S", "16l", 0.1567, 0.6567, 0.3514]], "relaxed_in": "r²SCAN+rVV10", "starting_structure": "a calculated one from the Alexandria database"}, "values": {"electronic_permittivity": 5.07, "refractive_index": 2.25, "principal_refractive_indices": [2.235, 2.235, 2.283], "birefringence": 0.047, "reflectance_below_the_gap": 0.148, "electronic_polarisability_Å3_per_formula_unit": 35.3, "electronic_permittivity_tensor": [[5.0, 0, 0], [0, 5.0, 0], [0, 0, 5.21]], "born_charges_e": [{"site": "Ba1", "mean": 2.72, "tensor": [[2.76, 0, 0], [0, 2.76, 0], [0, 0, 2.62]]}, {"site": "Ba2", "mean": 2.77, "tensor": [[2.74, 0, 0], [0, 2.74, 0], [0, 0, 2.82]]}, {"site": "Zr", "mean": 3.2, "tensor": [[2.9, 0, 0], [0, 2.9, 0], [0, 0, 3.78]]}, {"site": "S1", "mean": -2.8, "tensor": [[-2.87, 0.38, 0], [-0.38, -2.87, 0], [0, 0, -2.66]]}, {"site": "S2", "mean": -2.16, "tensor": [[-2.07, -0.53, -0.56], [-0.53, -2.07, -0.56], [-0.72, -0.72, -2.35]]}]}, "ground_state": {"method": "r²SCAN+rVV10", "program": "dft", "energy_above_hull_meV_per_atom": 63, "magnetic_order": "none"}, "notes_on_the_results": {"notes": ["The structure's stability wasn't tested in HSE06. In r²SCAN+rVV10 a vibration at Γ is imaginary, at 31i cm⁻¹."]}, "run_times": {"this_property": ["HSE06 single point (18 atoms, 16 k-points): 46 s on 16 vCPUs (Intel Xeon).", "HSE06 DFPT permittivity and Born charges with their ground state (18 atoms, 16 k-points): 7.4 min on 32 vCPUs (Intel Xeon).", "Together these used 4.1 vCPU-hours."]}}